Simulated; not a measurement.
{"formula": "TlBSe3", "space_group": "Cc", "property": "electronic permittivity and Born charges", "method": {"name": "HSE06 perturbation theory, with the ions held, on the structure from r²SCAN", "program": "dft", "known_error": "In our tests of HSE06 on 19 crystals without moments, the electronic permittivity was typically 2% from the measured one, and at worst 35% too low."}, "notes": ["The indices and the reflectance, at normal incidence, hold well below the gap and above the vibrations, and the polarisability is by Clausius and Mossotti's relation. A single permittivity is a mean over directions, and the single index and the reflectance follow from the mean electronic permittivity. The principal indices are listed lowest first, and the birefringence is their spread.", "Tensors have x along a and y in the plane of a and b, and a Born tensor is that of the atom at its site's listed position, with a row for each direction of the field. An element's sites are numbered in the structure's order.", "The structure's stability wasn't tested in HSE06.", "The values leave out spin–orbit coupling."], "caution": "Some of these results are doubtful; see the notes after them.", "structure": {"cell": {"a": 7.366, "b": 12.324, "c": 6.207, "beta": 116.77}, "sites": [["Tl", "4a", 0, 0.169, 0], ["B", "4a", 0.0341, 0.4774, 0.5981], ["Se", "4a", 0.208, 0.4481, 0.9583], ["Se", "4a", 0.2748, 0.066, 0.5415], ["Se", "4a", 0.4214, 0.1643, 0.9096]], "relaxed_in": "r²SCAN", "starting_structure": "a measured one from the Crystallography Open Database"}, "values": {"electronic_permittivity": 6.75, "refractive_index": 2.6, "principal_refractive_indices": [2.479, 2.539, 2.77], "birefringence": 0.291, "reflectance_below_the_gap": 0.197, "electronic_polarisability_Å3_per_formula_unit": 19.7, "electronic_permittivity_tensor": [[6.24, 0, -0.36], [0, 6.45, 0], [-0.36, 0, 7.58]], "born_charges_e": [{"site": "Tl", "mean": 2.19, "tensor": [[2.22, 0.02, 0.16], [-0.09, 2.35, 0.1], [0.15, -0.01, 2.0]]}, {"site": "B", "mean": 1.14, "tensor": [[1.3, 0.13, -0.23], [0.04, 0.65, 0.11], [-0.51, 0.32, 1.47]]}, {"site": "Se1", "mean": -1.56, "tensor": [[-1.32, -0.19, 0.16], [-0.26, -1.26, 0.07], [0.27, 0, -2.09]]}, {"site": "Se2", "mean": -0.85, "tensor": [[-0.98, -0.21, -0.41], [-0.02, -0.77, 0.51], [-0.13, 0.45, -0.79]]}, {"site": "Se3", "mean": -0.93, "tensor": [[-1.23, 0.01, 0.31], [-0.04, -0.97, 0.15], [0.22, 0.28, -0.58]]}]}, "ground_state": {"method": "r²SCAN", "program": "dft", "energy_above_hull_meV_per_atom": 5, "magnetic_order": "none"}, "notes_on_the_results": {"notes": ["Where the gap without exact exchange is narrow or closed, as it is here, HSE06's electronic permittivity can be far off.", "The remaining notes are on the crystal's structure and ground state.", "An estimate puts this formula's other structure higher. It rests on a stored DFT result in the DFT code's r²SCAN+rVV10, shifted by a fit to the scale of the DFT code's r²SCAN. Only the shift depends on a structure that a learned potential relaxed.", "Without spin–orbit coupling, a narrow gap in r²SCAN of a compound of Sb, Te, Hg or Tl can be too wide as well as too narrow."]}, "run_times": {"this_property": ["HSE06 single point (10 atoms, 3×3×3 k-mesh): 16 s on 16 vCPUs (AMD EPYC).", "HSE06 DFPT permittivity and Born charges with their ground state (10 atoms, 3×3×3 k-mesh, further k-points of its own for the field's response): 3.0 min on 16 vCPUs (AMD EPYC).", "Together these used 52 vCPU-minutes."]}}